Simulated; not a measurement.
{"formula": "Sr6Ga5", "space_group": "Immm", "property": "magnetic moments under pressure", "method": {"name": "r²SCAN, from cells of slightly less and more volume with the shape and atoms relaxed, at 0 K", "program": "dft", "known_error": "In our tests of r²SCAN on three strongly magnetic metals, the net moment's fall with pressure was within 12% of the measured one in two of them, but three times too small in YFe₂, and in 29 crystals whose d ln m/d ln V was 1 or more, another meta-GGA found no magnetic order in half, and typically differed by a factor of two in the rest."}, "caution": "The crystal's structure or ground state is in some doubt; see the notes after the results.", "structure": {"cell": {"a": 5.476, "b": 7.821, "c": 16.458}, "sites": [["Sr", "4g", 0, 0.2462, 0], ["Sr", "8l", 0, 0.2505, 0.3351], ["Ga", "2b", 0, 0.5, 0.5], ["Ga", "4i", 0, 0, 0.1712], ["Ga", "4j", 0.5, 0, 0.3291]], "relaxed_in": "r²SCAN", "starting_structure": "a guess, made by putting other elements into a known structure and scaling its cell"}, "values": {"log_moment_slope_with_log_volume": 2.03, "hydrostatic_bulk_modulus_GPa": 27.1}, "ground_state": {"method": "r²SCAN", "program": "dft", "energy_above_hull_meV_per_atom": 110, "magnetic_order": "ferrimagnetic"}, "notes_on_the_results": {"notes": ["With 2% less and more volume (steps of 0.02 in ln V), and the shape and atoms relaxed, in the same magnetic order, the pressure changes by +0.56 and −0.52 GPa, which is a bulk modulus of 27.1 GPa. Each 1% of volume changes a by 0.34%, b by 0.32% and c by 0.34%.", "The integral of the spin density's size, which is 0.31 μB per atom, changes by −4.06% when squeezed and by +4.06% when stretched, so d ln m/d ln V is 2.03. The net moment changes by −0.010 and +0.007 μB per formula unit.", "The remaining notes are on the crystal's structure and ground state.", "DFT often gives a metal weak moments that the real one lacks, so this one's may not be real."]}, "run_times": {"this_property": ["r²SCAN relaxation in a fixed cell, 6 runs (11 atoms, 243 k-points, spin-polarised): from 28 s (2 steps) to 1.8 min (3 steps) on 16 vCPUs, summing to 5.1 min."]}}